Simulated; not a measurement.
{"formula": "C4H7LiO2", "space_group": "P2_1/c", "property": "orbital make-up of the electronic states", "method": {"name": "r²SCAN+rVV10, with Löwdin's projections of the states", "program": "our DFT code", "known_error": "In our tests on 61 crystals, our DFT code and VASP agreed within 0.05 eV on a centre and 1 point on a share nine times in ten, but another choice of orbitals often changes a share by 10 to 60% of itself, and typically moves a centre by 0.1 eV, or by 0.3 for an early metal's d and 0.7 for a metal's p."}, "notes": ["Our DFT code projects the states on free atoms' orbitals, made orthogonal by Löwdin's method, and our own script averages over energy, so counts and shares are approximate.", "A shell's centre is the mean energy of the middle 80% of its filled states, over all its element's atoms, and its marks are the means around their 10% and 90% points. Its count includes its share of the bonds, so a formally empty shell has one too.", "Energies are from the valence-band top, and states are counted down to −12 eV. A shell may have gaps between its marks, so its centre is a mean and needn't be a level. Weight in a distant band can pull a mark far out, and the centre too.", "The shares of the highest filled and the lowest empty state are means over any states that are degenerate with them. Those within 0.3 eV can differ, since a flatter band nearby can outweigh that state.", "The rest of the states lies in shells that aren't named, such as most elements' outer s, or in no orbital, as between the atoms. Most metals' empty p shells aren't projected on, so their neighbours' counts and shares take in part of that weight.", "The remaining notes are on the crystal's structure and ground state.", "The gap in r²SCAN+rVV10 is typically 20 to 30% too narrow, by our tests."], "caution": "Some of these results are doubtful; see the notes after them.", "structure": {"cell": {"a": 11.59, "b": 4.889, "c": 8.595, "beta": 86.86}, "sites": [["Li", "4e", 0.0013, 0.0983, 0.3558], ["H", "4e", 0.1633, 0.139, 0.1189], ["H", "4e", 0.2428, 0.2296, 0.9494], ["H", "4e", 0.272, 0.7981, 0.6371], ["H", "4e", 0.3505, 0.7248, 0.462], ["H", "4e", 0.3537, 0.1227, 0.2592], ["H", "4e", 0.4304, 0.2018, 0.0822], ["H", "4e", 0.4668, 0.5932, 0.6874], ["C", "4e", 0.1207, 0.5891, 0.422], ["C", "4e", 0.2097, 0.0528, 0.0153], ["C", "4e", 0.3075, 0.6301, 0.5653], ["C", "4e", 0.3947, 0.0333, 0.1534], ["O", "4e", 0.0713, 0.048, 0.8195], ["O", "4e", 0.0971, 0.6638, 0.9514]], "relaxed_in": "r²SCAN+rVV10", "starting_structure": "one from the Crystallography Open Database, whose cell is measured, but whose atoms' places may be assumed or poorly refined"}, "values": {"filled_shells": {"H 1s": {"electrons_per_atom": 0.8, "centre_eV": -4.19, "lower_mark_eV": -10.1, "upper_mark_eV": -1.5}, "C 2p": {"electrons_per_atom": 2.9, "centre_eV": -3.84, "lower_mark_eV": -7.7, "upper_mark_eV": -1.5}, "O 2p": {"electrons_per_atom": 4.8, "centre_eV": -2.45, "lower_mark_eV": -6.3, "upper_mark_eV": -0.1}}, "shares_within_0.3_eV_of_the_valence_band_top_percent": {"O 2p": 87, "C 2p": 9, "H 1s": 2, "the rest": 2}, "shares_within_0.3_eV_of_the_conduction_band_bottom_percent": {"C 2p": 49, "O 2p": 29, "H 1s": 10, "the rest": 12}, "shares_of_the_highest_filled_state_percent": {"O 2p": 90, "C 2p": 8, "H 1s": 1, "the rest": 2}, "shares_of_the_lowest_empty_state_percent": {"C 2p": 48, "O 2p": 29, "H 1s": 12, "the rest": 10}}, "ground_state": {"method": "r²SCAN+rVV10", "program": "our DFT code", "energy_above_hull_meV_per_atom": 56, "magnetic_order": "none"}, "notes_on_the_results": {"notes": ["What a shell has below the lowest energy that is counted, as in the 2s bands of N, O and F, is left out, so its count can be short. That limit may run through a band here, so the marks and centres of H 1s may depend on it.", "The remaining notes are on the crystal's structure and ground state.", "Its volume ends 9% smaller than in the measured structure from which it began. The calculation leaves out thermal and zero-point expansion."]}, "run_times": {"this_property": ["Our DFT code, r²SCAN+rVV10 single point with density of states (56 atoms, 45 k-points, 420-point k-mesh for the density of states): 53 s on 16 vCPUs (AMD EPYC)."]}}